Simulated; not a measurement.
{"subject": "A step of wet etching: the Si–H bond of Si(SiH₃)₃–H, attacked in water by HF, with 3 further water molecules", "context": "The cluster is a free molecule that stands for one site of silicon, with no lattice to hold it. The etchant is met in dilute HF. Clusters and etchants are crossed systematically, so this needn't be a workable etch, and one step's rate isn't a film's etch rate.", "cluster_smiles": "[SiH3][Si:1]([SiH3])([SiH3])[H:2]", "etchant_smiles": "[FH:3]", "numbered_atoms": "1 is the centre, 2 leaves it, and 3 or an atom like it attacks. Protons on N, O, S and halogens are free to move, so the names are of the starting forms.", "total_charge": 0, "method": {"search": "A learned potential (OrbMol-v2), with a correction for the solvent that we fitted to DFT, searched at random for the complexes, intermediates and saddles, with protons passing directly or by way of the other molecules. It kept only paths on which the named etchant breaks the named bond, though a water may bind the centre too, and which leave the cluster's other bonds whole. So an attack by another of the molecules, on another bond or on a capping group may be faster. Most of that search ran on a quicker network that we taught to copy the potential, which then refined the lowest. All structures are closed shells, so no path by way of radicals, or of the solid's own electrons and holes, was searched.", "structures_and_vibrations": "B3LYP-D4 in PySCF, in a C-PCM continuum of water with SMD's radii (but at least 2 Å for metals), then converged the lowest candidates, followed each saddle downhill to both its ends by relaxations in short steps, and gave the vibrations, by differences of its forces. Its basis is def2-SVP on H to F, and def2-TZVP on heavier atoms without the main groups' f functions, with diffuse functions on N, chalcogens and halogens. Every structure, vibration and energy here is from DFT or beyond. ", "energies": "Final energies are single points by PySCF, in the def2-TZVPD basis with density fitting, in SMD's continuum of water at 25 °C, with SMD18's radii for Br and I and at least 2 Å for each metal. Elements past Kr have def2's scalar-relativistic core potentials, and there is no other relativity, no spin–orbit coupling and no counterpoise correction. The second continuum is C-PCM, with 1.2 times the van der Waals radii (1.32 Å for H, and at least 2.4 Å for metals) and no surface tensions. The values in a vacuum are on the same structures. There most ions with two or more negative charges don't bind their last electrons, which only the basis holds in. CCSD(T) is a composite estimate of its basis limit in a vacuum, with ωB97M-V's solvation energy added: Hartree–Fock in quadruple zeta, MP2's correlation extrapolated from triple and quadruple zeta (both by PySCF), and Psi4's DLPNO-CCSD(T) less its local MP2 in triple zeta, with its normal cut-offs, but for a tight one on pairs and looser ones on triples. The bases are jun-cc-pV(n+d)Z for H, B to F and Al to Cl, cc-pwCVnZ for the d block, and aug-cc-pwCVnZ less its highest diffuse shell for the heavier p block, with core potentials from Cu on. The d block's outer cores and the heavier p block's d shells are correlated, and other cores are frozen. On 14 small reactions of ours, the local approximation was 0.014 eV (0.6% of their mean size) from canonical CCSD(T) on average, and at most 0.04 eV (3%), and bound every complex a little too weakly.", "charges_and_bond_orders": "Charges, Wiberg's bond orders (both in intrinsic atomic orbitals) and frontier levels are ωB97M-V's in SMD. Atoms are numbered by their lines in that point's own structure, and angles are in degrees.", "free_energies": "A free energy adds to each method's energy the zero-point and thermal terms of a rigid rotor and harmonic oscillator, with Grimme's free-rotor entropy for soft modes, at 1 mol/L. Each state is the lowest arrangement that was found for it, with no symmetry number or entropy of conformers, so values are for one bond. Changes of conformer and of hydrogen bonds, the moves of protons away from an intermediate's centre or within the reactants' and products' complexes, and a metal's uptake of water are all taken to be fast.", "barriers_and_rates": "The barrier is the largest rise in free energy along the path, from the separate reactants, their complex, or any intermediate that is reached before that rise's top. B3LYP-D4, with estimated thermal terms, judges which minima off the path are so reached. But where such a minimum seemed deep enough to raise the barrier, and its way in lay within about 30 kJ/mol of that top, ωB97M-V at 25 °C settles it for all methods. Every method's barrier is along the path that is lowest by ωB97M-V, which needn't be its own lowest. Rates are Eyring's, with no tunnelling or recrossing. The continuum is that of pure water at 25 °C at every temperature, which is a rough stand-in for a hot or concentrated bath, and its own entropy is counted in the energy. Bringing molecules together costs a gas's entropy here, so a barrier from the separate reactants probably grows too fast with temperature, by roughly 15 kJ/mol in 100 K, and these rates give no reliable activation energy."}, "known_errors": "These calculations missed their check against measurements, in every method. On 31 measured rates of molecules in water, ωB97M-V's barriers are 13 kJ/mol (17%) off on average, which is over a hundredfold in rate. It orders 49 of 53 clearly different pairs of molecules' rates rightly, but its differences are about as far off as the measured ones are large. Against 19 etch rates of Si, Ge and their compounds, each taken as one site's barrier, it's 27 kJ/mol (30%) off, and orders only 16 of 21 clear pairs rightly, so it doesn't predict selectivities. Its 22 activation energies are 30 kJ/mol (51%) too low on average. No molecule tested an oxidation, fluoride's attack on Si, or any bond of Si or Ge but Si–O, and nothing tested HfO₂, ZrO₂, a low-k film or any III–V compound but AlN. For Si–Si and Si–H bonds, ωB97M-V's barriers are 4 kJ/mol (5%) off on average against five etch rates of silicon, in baths with no oxidant. In our own tests, three new searches in place of the one, with an earlier and less thorough way of following them up, moved 102 barriers by 4 kJ/mol (6%) on average, 13 of them by over 10, and by at most 26. Converging and vibrating the structures again in a triple-zeta basis on every atom moved 21 smaller cases' barriers by 1.2 kJ/mol (1.4%) on average, and by at most 4. The forces leave out the grid's response. Adding it, on a finer grid, moved 34 structures' free energies by 0.3 kJ/mol on average (0.4% of a typical barrier), and by at most 3.", "separate_reactants": {"about": "The zero of every level is the cluster alone at 1 mol/L, and the etchant together with its waters at 1 mol/L, each in the continuum.", "cluster": {"centre": "Si2", "centre's_charge": -0.0, "centre's_neighbours": [{"atoms": "Si2–H8", "group": "H, which leaves", "length_ang": 1.491, "bond_order": 0.96, "charge": -0.09}, {"atoms": "Si2–Si1", "group": "SiH₃", "length_ang": 2.346, "bond_order": 1.0, "charge": 0.41, "angle_from_the_leaving_atom": 109}, {"atoms": "Si2–Si3", "group": "SiH₃", "length_ang": 2.346, "bond_order": 1.0, "charge": 0.41, "angle_from_the_leaving_atom": 109}, {"atoms": "Si2–Si4", "group": "SiH₃", "length_ang": 2.346, "bond_order": 1.0, "charge": 0.41, "angle_from_the_leaving_atom": 109}], "highest_filled_eV": -9.767, "lowest_empty_eV": 1.078}, "etchant_with_its_waters": {"molecules": "HF + 3 H₂O", "highest_filled_eV": -11.694}}, "mechanism": "direct: no adduct of the new group was found to lie on the path", "lowest_path_found": [{"point": "the reactants' complex", "molecules": "Si₄H₁₀ + HF + 3 H₂O", "free_energy_at_25_C_kJ_per_mol": {"ωB97M-V": 31.5, "PBE0-D3(BJ)": 31.5, "r²SCAN-D4": 31.6, "LC-ωPBE-D3(BJ)": 31.3, "CCSD(T)": 34.6, "ωB97M-V in C-PCM": 36.6}, "energy_without_thermal_terms_by_ωB97M-V_kJ_per_mol": -17.9, "centre": "Si2", "centre's_charge": -0.01, "centre's_neighbours": [{"atoms": "Si2–H5", "group": "H, which leaves", "length_ang": 1.492, "bond_order": 0.96, "charge": -0.09}, {"atoms": "Si2–Si1", "group": "SiH₃", "length_ang": 2.348, "bond_order": 1.0, "charge": 0.41, "angle_from_the_leaving_atom": 108}, {"atoms": "Si2–Si3", "group": "SiH₃", "length_ang": 2.347, "bond_order": 1.0, "charge": 0.41, "angle_from_the_leaving_atom": 108}, {"atoms": "Si2–Si4", "group": "SiH₃", "length_ang": 2.348, "bond_order": 1.0, "charge": 0.41, "angle_from_the_leaving_atom": 108}]}, {"point": "saddle 1", "what": "Between the two ends of its descents, Si2–F6 forms, Si2–H5 breaks, H19 moves from F6 to O7, H20 moves from O7 to O8, H24 moves from O8 to O9 and H25 moves from O9 to H5.", "unstable_mode_per_cm": "539i", "that_mode_mostly_changes": ["H5–H25", "O9–H25", "Si2–H5"], "free_energy_at_25_C_kJ_per_mol": {"ωB97M-V": 106.3, "PBE0-D3(BJ)": 106.4, "r²SCAN-D4": 97.0, "LC-ωPBE-D3(BJ)": 109.7, "CCSD(T)": 124.8, "ωB97M-V in C-PCM": 117.1}, "energy_without_thermal_terms_by_ωB97M-V_kJ_per_mol": 59.8, "centre": "Si2", "centre's_charge": 0.37, "centre's_neighbours": [{"atoms": "Si2–H5", "group": "H, which leaves", "length_ang": 1.811, "bond_order": 0.42, "charge": -0.31}, {"atoms": "Si2–Si1", "group": "SiH₃", "length_ang": 2.352, "bond_order": 0.96, "charge": 0.37, "angle_from_the_leaving_atom": 84}, {"atoms": "Si2–Si3", "group": "SiH₃", "length_ang": 2.344, "bond_order": 0.97, "charge": 0.39, "angle_from_the_leaving_atom": 83}, {"atoms": "Si2–Si4", "group": "SiH₃", "length_ang": 2.351, "bond_order": 0.96, "charge": 0.37, "angle_from_the_leaving_atom": 84}, {"atoms": "Si2–F6", "group": "F", "length_ang": 1.768, "bond_order": 0.39, "charge": -0.66, "hydrogen_bonds_accepted": 1, "angle_from_the_leaving_atom": 175}], "other_changing_bonds": [{"atoms": "H5–H25", "length_ang": 1.171, "bond_order": 0.26}, {"atoms": "O8–H24", "length_ang": 1.501, "bond_order": 0.21}, {"atoms": "O9–H24", "length_ang": 1.045, "bond_order": 0.62}, {"atoms": "O9–H25", "length_ang": 1.109, "bond_order": 0.55}]}, {"point": "the products' complex", "molecules": "Si₄H₉F + H₂ + 3 H₂O", "free_energy_at_25_C_kJ_per_mol": {"ωB97M-V": -22.6, "PBE0-D3(BJ)": -2.5, "r²SCAN-D4": -11.9, "LC-ωPBE-D3(BJ)": -15.2, "CCSD(T)": -16.7, "ωB97M-V in C-PCM": -18.0}, "energy_without_thermal_terms_by_ωB97M-V_kJ_per_mol": -51.3, "centre": "Si2", "centre's_charge": 0.54, "centre's_neighbours": [{"atoms": "Si2–H5", "group": "H₂, which leaves", "length_ang": 3.643, "bond_order": 0, "charge": 0.0}, {"atoms": "Si2–Si1", "group": "SiH₃", "length_ang": 2.354, "bond_order": 0.97, "charge": 0.38}, {"atoms": "Si2–Si3", "group": "SiH₃", "length_ang": 2.353, "bond_order": 0.97, "charge": 0.38}, {"atoms": "Si2–Si4", "group": "SiH₃", "length_ang": 2.355, "bond_order": 0.97, "charge": 0.39}, {"atoms": "Si2–F6", "group": "F", "length_ang": 1.672, "bond_order": 0.55, "charge": -0.61, "hydrogen_bonds_accepted": 0}], "imaginary_modes_counted_as_real_per_cm": ["76i"]}], "barrier": {"at_25_C_kJ_per_mol": {"ωB97M-V": 106.3, "PBE0-D3(BJ)": 106.4, "r²SCAN-D4": 97.0, "LC-ωPBE-D3(BJ)": 109.7, "CCSD(T)": 124.8, "ωB97M-V in C-PCM": 117.1}, "range_over_the_methods_kJ_per_mol": 27.8, "that_range_as_percent_of_ωB97M-V's_barrier": 26, "by_ωB97M-V_it_runs": "from the separate reactants to saddle 1", "its_parts_by_ωB97M-V_kJ_per_mol": {"energy_in_a_vacuum": 90.3, "the_continuum": -30.5, "zero_point_energy": -4.1, "thermal_enthalpy": 0.9, "minus_T_times_entropy": 49.7}, "the_same_rise_by_the_structures'_B3LYP-D4_kJ_per_mol": 124.5}, "rates": [{"celsius": 25, "barrier_by_ωB97M-V_kJ_per_mol": 106.3, "log10_of_the_rate_per_second_with_1_mol_per_L_of_etchant": {"ωB97M-V": -5.8, "PBE0-D3(BJ)": -5.9, "r²SCAN-D4": -4.2, "LC-ωPBE-D3(BJ)": -6.4, "CCSD(T)": -9.1, "ωB97M-V in C-PCM": -7.7}, "log10_of_the_dilute_rate_constant_from_the_separate_reactants_by_ωB97M-V_L_per_mol_s": -5.8}, {"celsius": 80, "barrier_by_ωB97M-V_kJ_per_mol": 115.8, "log10_of_the_rate_per_second_with_1_mol_per_L_of_etchant": {"ωB97M-V": -4.3, "PBE0-D3(BJ)": -4.3, "r²SCAN-D4": -2.9, "LC-ωPBE-D3(BJ)": -4.8, "CCSD(T)": -7.0, "ωB97M-V in C-PCM": -5.9}}], "net_reaction": {"about": "That bond's reaction with the neutral reagent, between separate molecules in the continuum with no explicit water, each at 1 mol/L but for water, which is pure. Against eight measured equilibria, ωB97M-V's net reactions are 28 kJ/mol (109%) too favourable for the four in which HF replaces a borate's OH, and 6 (47%) off on average for the rest. Against the NBS tables (Wagman et al., J. Phys. Chem. Ref. Data 11, Suppl. 2, 1982), ωB97M-V in SMD hydrates a lone HF 14 kJ/mol (43%) too weakly, and a water 4 kJ/mol (16%) too strongly, which by itself makes the side with HF too high.", "smiles": "F + [SiH3][SiH]([SiH3])[SiH3] >> F[Si]([SiH3])([SiH3])[SiH3] + [H][H]", "free_energy_at_25_C_kJ_per_mol": {"ωB97M-V": -65.8, "PBE0-D3(BJ)": -56.1, "r²SCAN-D4": -70.6, "LC-ωPBE-D3(BJ)": -60.0, "CCSD(T)": -62.2, "ωB97M-V in C-PCM": -70.2}, "energy_without_thermal_terms_by_ωB97M-V_kJ_per_mol": -60.6}, "other_saddles_or_held_points": {"about": "These are the structures' own B3LYP-D4 energies, with no thermal terms, above the reactants' complex. None is on the paths above.", "list": [{"between": ["the products' complex", "an adduct"], "is_a_saddle": true, "energy_kJ_per_mol": 74.9, "changing_bonds_ang": ["Si–H 1.85", "H–H 1.11", "O–H 1.13"]}, {"between": ["the reactants' complex", "an adduct"], "is_a_saddle": true, "energy_kJ_per_mol": 85.8, "changing_bonds_ang": ["Si–F 1.80", "F–H 2.42"]}]}, "starts_in_the_search": 9034, "series": ["Si–H, with H or SiH₃ on the centre, in which what changes is the number of SiH₃ groups on the centre", "Si–H, with OH or SiH₃ on the centre, in which what changes is the number of SiH₃ groups on the centre", "Si–H, with F or SiH₃ on the centre, in which what changes is the number of SiH₃ groups on the centre", "Si–H, with SiH₃ or GeH₃ on the centre, in which what changes is the number of GeH₃ groups on the centre", "M–H with three M′H₃ groups, in which what changes is the elements M and M′", "Si–H, with SiH₃ or OSiH₃ on the centre, in which what changes is the number of OSiH₃ groups on the centre", "Si(SiH₃)₃–H with each etchant"], "structures_ang": {"the separate cluster": ["Si -0.854 -2.035 -0.219", "Si -0.554 0.232 0.304", "Si -0.176 1.452 -1.663", "Si 1.281 0.477 1.745", "H 0.366 -2.557 -0.890", "H -1.093 -2.835 1.012", "H -2.010 -2.222 -1.136", "H -1.780 0.748 0.977", "H 1.048 0.942 -2.337", "H 0.017 2.896 -1.365", "H -1.322 1.314 -2.602", "H 1.491 1.907 2.096", "H 1.077 -0.292 3.001", "H 2.510 -0.028 1.078"], "the reactants' complex": ["Si 0.617 -0.806 1.870", "Si -1.681 -0.501 1.501", "Si -2.438 -2.143 0.005", "Si -2.269 1.618 0.679", "H -2.381 -0.690 2.805", "F 3.469 1.383 -0.172", "O 0.444 0.232 -2.170", "O 3.042 -0.686 -2.008", "O 1.121 1.939 -0.230", "H 1.342 -0.989 0.589", "H 1.212 0.338 2.608", "H 0.807 -2.036 2.687", "H -3.901 -2.022 -0.238", "H -1.735 -1.978 -1.297", "H -2.155 -3.510 0.515", "H -3.744 1.783 0.799", "H -1.617 2.706 1.452", "H -1.906 1.756 -0.754", "H -0.194 -0.452 -1.917", "H 0.758 1.349 -0.951", "H 1.325 -0.218 -2.173", "H 3.130 -1.548 -1.573", "H 3.325 -0.036 -1.332", "H 2.484 1.660 -0.179", "H 0.946 2.849 -0.514"], "saddle 1": ["Si 1.984 0.877 0.173", "Si -0.328 0.923 0.604", "Si -0.755 1.775 2.746", "Si -2.184 -0.282 -0.190", "H 0.013 -0.594 1.534", "F -0.626 2.331 -0.422", "O -0.025 0.600 -2.790", "O 0.694 -2.006 -2.048", "O 0.596 -2.509 0.445", "H 2.462 -0.368 -0.483", "H 2.446 2.021 -0.664", "H 2.691 0.971 1.481", "H -1.845 1.010 3.414", "H -1.169 3.208 2.739", "H 0.453 1.674 3.612", "H -3.043 -0.620 0.981", "H -1.835 -1.569 -0.847", "H -3.024 0.491 -1.147", "H -0.270 1.343 -2.210", "H 0.433 -1.078 -2.263", "H -0.738 0.555 -3.446", "H 1.481 -2.767 0.761", "H 1.599 -2.099 -2.384", "H 0.669 -2.308 -0.578", "H 0.320 -1.580 0.981"], "the products' complex": ["Si 1.907 -0.665 -0.179", "Si 0.681 1.333 0.038", "Si -1.045 1.606 -1.539", "Si 0.038 1.822 2.250", "H 1.614 0.542 -3.394", "F 1.791 2.527 -0.333", "O -0.327 -2.242 2.839", "O -1.682 -2.394 -1.349", "O -1.148 -0.661 0.680", "H 3.279 -0.348 -0.662", "H 2.029 -1.360 1.129", "H 1.274 -1.592 -1.150", "H -1.186 0.400 -2.395", "H -2.344 1.859 -0.863", "H -0.747 2.768 -2.420", "H -1.437 1.741 2.413", "H 0.470 3.204 2.598", "H 0.671 0.883 3.212", "H -0.596 -1.679 2.078", "H -1.348 -1.305 -0.047", "H 2.014 1.163 -3.208", "H -1.438 -1.931 -2.167", "H -1.096 -3.168 -1.325", "H 0.640 -2.186 2.846", "H -2.013 -0.315 0.950"]}, "run_times": ["search by a learned potential (OrbMol-v2) plus a model of solvation (25 atoms): 977 s on 32 vCPUs (AMD EPYC).", "convergence of saddles, with the descents to their ends, by B3LYP-D4 in C-PCM water, in PySCF, 3 runs (25 atoms): 525 to 988 s each on 8 vCPUs (AMD EPYC).", "relaxation of the lowest candidates by B3LYP-D4 in C-PCM water, in PySCF, 3 runs (25 atoms): 105 to 352 s each on 8 vCPUs (AMD EPYC, Intel Xeon).", "vibrations by B3LYP-D4 in C-PCM water, in PySCF, 5 runs (14 to 25 atoms): 98 to 730 s each on 16 vCPUs (AMD EPYC, Intel Xeon).", "search by a learned potential (OrbMol-v2) plus a model of solvation, 3 runs (11 to 14 atoms): 19 to 238 s each on 16 vCPUs (AMD EPYC).", "relaxation of the lowest candidates by B3LYP-D4 in C-PCM water, in PySCF, 5 runs (2 to 14 atoms): 12 to 117 s each on 4 vCPUs (AMD EPYC).", "vibrations by B3LYP-D4 in C-PCM water, in PySCF, 3 runs (2 to 11 atoms): 4 to 113 s each on 4 vCPUs (AMD EPYC).", "search by a learned potential (OrbMol-v2) plus a model of solvation, 2 runs (2 atoms): 11 to 13 s each on 4 vCPUs (AMD EPYC).", "def2-TZVPD single points in PySCF, in four functionals in SMD water, and in ωB97M-V also in C-PCM and a vacuum, 8 runs (2 to 25 atoms): 5 to 615 s each on 4 vCPUs (AMD EPYC, Intel Xeon)."]}